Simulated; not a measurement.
{"formula": "Li2CoBr4", "space_group": "P2/m", "property": "effective masses", "method": {"name": "r²SCAN+U without spin–orbit coupling or phonons, as the bare bands' conductivity masses, averaged over each edge's carriers at 300 K", "program": "The DFT code and BoltzTraP2 26.3.1"}, "notes": ["A carrier's mass is the harmonic mean over directions.", "The distance to the next band is the least at one k-point, among the states within 0.1 eV of the edge.", "The moments are held in their order, which a real crystal may have lost at 300 K. Another order, even of nearly the same energy, can halve or double a heavy mass.", "Values are capped at 50 mₑ. A heavier mass is only rough, and the interpolation's noise can make it far too light.", "These masses can depend strongly on the U, and with the same U two codes differed by a quarter in one of our tests. Real carriers in such a crystal may hop as small polarons, which are left out.", "The remaining notes are on the crystal's structure and ground state.", "In our tests on five chlorides and bromides, the gap in r²SCAN with a U was up to 1.5 eV too narrow.", "r²SCAN+U can choose the wrong magnetic order, or give one to a crystal that really has none.", "With a U, an order of the d orbitals can distort a crystal far more than it really does."], "caution": "Some of these results are doubtful; see the notes after them.", "structure": {"cell": {"a": 6.671, "b": 3.819, "c": 6.712, "beta": 109.26}, "sites": [["Li", "1a", 0, 0, 0], ["Li", "1g", 0.5, 0, 0.5], ["Co", "1e", 0.5, 0.5, 0], ["Br", "2m", 0.2689, 0, 0.767], ["Br", "2n", 0.2601, 0.5, 0.24]], "relaxed_in": "r²SCAN+U (U = 2.3 eV on Co)", "starting_structure": "a calculated one, made by putting other elements into a structure from the Materials Project or the Crystallography Open Database and relaxing it with the learned potential PET-OMat"}, "values": {"electron_mass_mₑ": 36, "electron_masses_by_direction_mₑ": {"along b": 12, "at 7° from a": "over 50", "at 7° from the normal to the ab plane": "over 50"}, "electron_density_of_states_mass_mₑ": 16, "effective_density_of_conduction_states_at_300_K_per_cm3": 1.6e+21, "distance_to_the_next_conduction_band_of_its_spin_eV": 0.44, "hole_mass_mₑ": 1.5, "hole_masses_by_direction_mₑ": {"along b": 0.55, "along [101]": 6.7, "along [10−1]": "over 50"}, "hole_density_of_states_mass_mₑ": 4.7, "effective_density_of_valence_states_at_300_K_per_cm3": 2.6e+20, "distance_to_the_next_valence_band_of_its_spin_eV": 0.09}, "ground_state": {"method": "r²SCAN+U", "program": "dft", "energy_above_hull_meV_per_atom": 6, "magnetic_order": "antiferromagnetic"}, "notes_on_the_results": {"notes": ["Electrons: 12.1 mₑ along b, 2200 at 7° from a and 2900 at 7° from the normal to the ab plane, with a harmonic mean of 36.0. Their density-of-states mass, with all bands and valleys, is 16.1 mₑ. At the edge's own wavevector, the next band of its spin lies 0.51 eV higher. Among the states within 0.1 eV of the edge, that vertical distance falls to about 0.44 eV.", "Holes: 0.55 mₑ along b, 6.74 along [101] and 70 along [10−1], with a harmonic mean of 1.52. Their density-of-states mass, with all bands and valleys, is 4.72 mₑ. At the edge's own wavevector, the next band of its spin lies 0.16 eV lower. Among the states within 0.1 eV of the edge, that vertical distance falls to about 0.09 eV.", "The magnetic cell is twice as large as the crystal's primitive cell. That folds the bands, so the next band can be the same one, brought from another wavevector.", "The remaining notes are on the crystal's structure and ground state.", "The crystal's structure is within 0.1 Å of space group Cmmm.", "The crystal's relaxation began in space group Cmmm with 7 atoms in the primitive cell, and didn't keep that symmetry.", "Learned potentials relaxed some other structures of this formula and put them higher, and DFT didn't calculate them, so one may still be lower."], "on_the_method": {"known_error": "We have no test on magnets or on bands as narrow as its electrons', whose masses depend strongly on the functional and the U, and whose real carriers often hop as small polarons."}}, "run_times": {"this_property": ["r²SCAN+U single point with band energies, 6 runs (14 atoms, 120 k-points, spin-polarised): from 12 s (bands at 261 k-points) to 50 s (bands at 320 k-points) on 16 vCPUs, summing to 3.4 min.", "BoltzTraP2, band interpolation and Boltzmann transport (14 atoms, 16 bands, 809 irreducible k-points): 34 s on 4 vCPUs (Intel Xeon).", "Together these used 56 vCPU-minutes."]}}